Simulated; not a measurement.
{"material": "amorphous In₈₄Sn₉Zn₇ oxide", "family": "amorphous oxide semiconductors", "design": {"base": "In", "second": "Sn", "second_percent": 9, "third": "Zn", "third_percent": 7, "fourth": null, "fourth_percent": 0}, "nominal_atomic_percent": {"In": 33.47, "O": 60.16, "Sn": 3.59, "Zn": 2.79}, "method": "One cell of this glass, which learned potentials quenched from the melt and DFT then relaxed. One cell's values scatter about the glass's. Springs kept the hot anions from pairing. So fast a quench leaves more disorder than a real glass has, and the composition may really crystallise or unmix. VASP then calculated the cells in r²SCAN+rVV10 at one k-point, without spin. A cell counts as relaxed if no force is over 0.15 eV/Å. A learned potential proposes how the ions follow a strain or a field, and directions in which it slides are pinned. That can leave one cell's modulus a fifth too high. The moduli are Voigt's averages, an upper bound. Neighbours are counted within 1.32 times the cation's usual distance to its three nearest anions, and their means are over the cations. The mean bond length averages each kind of bond's median. The formation energy is from the elements' crystals and molecules, whose runs had their own cutoff and k-meshes, with no correction. The electrons' responses are plain r²SCAN's. ε∞ is from our DFT code, by perturbation theory on a 3×3×3 mesh, with the cells as VASP had relaxed them. The ions' part of κ is VASP's, with Born charges from a finite field at one k-point. The spectrum is VASP's, of independent electrons on a 3×3×3 mesh, with the empty bands raised by HSE06's shift. Tauc's line is fitted where α is 30,000 to 200,000 per cm, and no gap is given where it ends well below the cells' lowest transitions. The index is at 633 nm, from our DFT code's ε∞, with that spectrum's dispersion.", "check_against_measurements": {"summary": "Against measurements on dense films and bulk glasses of oxides and oxynitrides, this method's mean error, and its root-mean-square error in a change, were: density 1% low and 5% (45 cases); Young's modulus 18% low and 21% (29 cases); index 1% high and 3% (34 cases); dielectric constant κ 3% low and 37% (76 cases); Tauc gap 13% low and 23% (31 cases, and 1 with no value). Over amorphous materials of all sorts, they were 1% high and 2% for 50 bond lengths, and 1% high and 13% for 53 coordination numbers. No formation energy or thermal conductivity was compared. Those cases had ε∞ from VASP's finite field at one k-point, so the index and κ with our DFT code's ε∞ haven't been compared with measurements.", "properties": {"density": {"bar": "met", "least_change_taken_as_resolved": "12%"}, "Young's modulus": {"bar": "missed, with an error in a change of 21% (23% among films), against a bar of 11% and 64% for predicting no change", "least_change_taken_as_resolved": "26%"}, "refractive index": {"bar": "missed, with an error in a change of 4.1% among films, against a bar of 3.5% and 19% for predicting no change", "least_change_taken_as_resolved": "7%"}, "dielectric constant κ": {"bar": "missed, with an error in a change of 37% (45% among films), against a bar of 15% and 90% for predicting no change", "least_change_taken_as_resolved": "57%"}, "mean bond length": {"bar": "missed, with an error in a change of 2.7% among films, against a bar of 2% and 22% for predicting no change", "least_change_taken_as_resolved": "4%"}, "mean coordination number": {"bar": "missed, with an error in a change of 13% (15% among films), against a bar of 10% and 69% for predicting no change", "least_change_taken_as_resolved": "17%"}}}, "atoms_in_the_cell": {"In": 34, "O": 62, "Sn": 4, "Zn": 3}, "density_g_per_cm3": 6.866, "youngs_modulus_gpa": 112.308, "mean_coordination": 5.634, "mean_bond_length_angstrom": 2.143, "formation_energy_ev_per_atom": -1.75, "static_dielectric_constant": 17.177, "refractive_index": 2.239, "bulk_modulus_gpa": 120.059, "shear_modulus_gpa": 41.778, "electronic_dielectric_constant": 4.624, "hse06_gap_between_levels_at_gamma_ev": 1.938, "failures": [], "structure_from_the_learned_potential": {"cubic_cell_side_angstrom": 11.072, "positions_angstrom": {"In": [[8.348, 7.757, 7.909], [8.723, 10.912, 5.966], [10.781, 0.808, 10.208], [6.713, 10.889, 9.271], [3.806, 5.262, 1.135], [3.413, 10.694, 9.947], [3.783, 2.033, 7.618], [0.54, 1.882, 6.406], [10.128, 8.839, 11.043], [2.952, 10.753, 4.863], [2.215, 7.607, 10.718], [3.489, 7.58, 4.103], [5.868, 8.599, 6.151], [10.975, 6.475, 8.752], [3.948, 2.865, 4.17], [10.328, 0.456, 3.096], [9.433, 3.253, 8.338], [7.58, 2.757, 0.087], [5.541, 4.403, 9.269], [10.483, 3.836, 0.518], [0.735, 6.593, 2.783], [6.732, 2.386, 6.946], [0.599, 9.897, 7.854], [5.522, 5.566, 5.882], [7.81, 6.51, 0.263], [5.247, 7.815, 9.428], [9.137, 5.507, 5.534], [1.536, 9.615, 2.151], [4.7, 9.025, 1.361], [10.645, 8.299, 5.295], [1.882, 3.926, 9.441], [7.088, 4.522, 2.752], [7.532, 8.049, 3.282], [1.807, 1.851, 1.623]], "O": [[10.762, 4.549, 9.491], [1.156, 8.251, 6.719], [9.962, 6.73, 6.992], [5.576, 7.332, 4.478], [3.578, 9.457, 3.149], [3.099, 6.047, 5.62], [10.778, 3.923, 6.572], [1.776, 5.811, 7.906], [10.428, 1.402, 8.109], [2.876, 6.366, 2.582], [0.613, 7.887, 1.131], [1.433, 11.041, 9.332], [9.16, 7.22, 9.791], [4.38, 7.206, 0.306], [9.802, 9.947, 4.34], [0.514, 8.328, 9.511], [1.499, 0.046, 6.332], [5.494, 4.278, 4.236], [10.039, 1.396, 5.093], [8.465, 4.581, 0.801], [5.385, 4.037, 0.381], [3.419, 1.0, 0.512], [5.453, 9.629, 10.504], [10.909, 2.33, 2.322], [2.014, 3.107, 7.426], [1.229, 8.325, 3.882], [9.679, 9.414, 7.127], [2.327, 5.522, 10.711], [4.841, 1.074, 3.025], [6.542, 6.201, 9.665], [2.806, 9.448, 0.49], [3.85, 3.197, 9.412], [1.609, 0.378, 3.237], [7.032, 9.864, 4.912], [9.448, 2.343, 10.512], [8.253, 3.74, 6.558], [1.041, 2.538, 10.85], [6.72, 6.436, 2.092], [9.192, 7.204, 4.189], [3.423, 3.23, 2.112], [8.512, 8.32, 1.24], [11.004, 10.677, 1.04], [3.761, 8.953, 5.917], [7.577, 0.645, 7.576], [0.468, 4.825, 1.899], [7.228, 1.522, 5.006], [4.049, 1.359, 5.622], [8.894, 4.299, 3.804], [6.337, 1.085, 11.026], [0.296, 5.606, 4.656], [3.23, 8.461, 8.958], [5.199, 3.773, 7.112], [7.315, 6.648, 6.382], [6.418, 9.684, 2.294], [4.802, 6.83, 7.511], [6.75, 2.598, 2.089], [6.642, 8.964, 8.089], [1.855, 3.272, 4.709], [7.285, 3.217, 9.065], [8.322, 0.425, 2.421], [4.681, 0.386, 8.485], [8.783, 10.434, 10.285]], "Sn": [[4.953, 2.084, 1.151], [6.642, 0.334, 3.5], [1.501, 4.767, 6.089], [2.905, 7.472, 7.201]], "Zn": [[0.134, 3.829, 3.555], [7.87, 10.307, 0.947], [8.731, 2.741, 4.828]]}}, "structure_relaxed_by_dft": {"cubic_cell_side_angstrom": 11.042, "positions_angstrom": {"In": [[8.275, 7.682, 7.966], [8.747, 10.838, 5.955], [10.705, 0.81, 10.152], [6.696, 10.869, 9.231], [3.84, 5.242, 1.123], [3.395, 10.662, 9.914], [3.754, 2.034, 7.599], [0.534, 1.847, 6.369], [10.13, 8.843, 0.002], [2.948, 10.702, 4.861], [2.229, 7.585, 10.708], [3.483, 7.562, 4.124], [5.929, 8.618, 6.071], [10.946, 6.459, 8.762], [3.946, 2.85, 4.152], [10.327, 0.436, 3.089], [9.387, 3.258, 8.293], [7.475, 2.861, 0.004], [5.454, 4.548, 9.105], [10.427, 3.795, 0.523], [0.8, 6.563, 2.773], [6.694, 2.357, 6.914], [0.615, 9.827, 7.838], [5.452, 5.539, 5.858], [7.818, 6.534, 0.301], [5.255, 7.796, 9.423], [9.059, 5.486, 5.548], [1.554, 9.601, 2.161], [4.713, 9.003, 1.374], [10.649, 8.203, 5.29], [1.855, 3.914, 9.415], [7.091, 4.52, 2.738], [7.549, 8.087, 3.255], [1.793, 1.87, 1.615]], "O": [[10.711, 4.527, 9.47], [1.175, 8.159, 6.727], [9.875, 6.664, 7.034], [5.567, 7.307, 4.466], [3.611, 9.45, 3.187], [3.137, 5.996, 5.625], [10.72, 3.896, 6.503], [1.737, 5.746, 7.888], [10.376, 1.401, 8.062], [2.916, 6.353, 2.573], [0.633, 7.874, 1.15], [1.417, 11.017, 9.303], [9.181, 7.235, 9.825], [4.407, 7.18, 0.313], [9.841, 9.87, 4.325], [0.551, 8.306, 9.505], [1.479, 11.038, 6.297], [5.474, 4.286, 4.18], [9.999, 1.359, 5.072], [8.441, 4.594, 0.825], [5.406, 4.039, 0.307], [3.394, 1.013, 0.484], [5.463, 9.614, 10.487], [10.859, 2.323, 2.307], [1.974, 3.072, 7.394], [1.288, 8.305, 3.892], [9.66, 9.34, 7.134], [2.331, 5.507, 10.69], [4.796, 1.079, 2.996], [6.646, 6.253, 9.626], [2.826, 9.425, 0.512], [3.834, 3.244, 9.359], [1.614, 0.394, 3.23], [7.059, 9.875, 4.856], [9.356, 2.348, 10.45], [8.201, 3.731, 6.51], [1.012, 2.518, 10.808], [6.712, 6.452, 2.106], [9.11, 7.176, 4.244], [3.421, 3.248, 2.08], [8.518, 8.35, 1.275], [10.997, 10.661, 1.027], [3.804, 8.845, 5.993], [7.57, 0.627, 7.534], [0.429, 4.822, 1.893], [7.161, 1.565, 4.972], [4.013, 1.334, 5.606], [8.912, 4.284, 3.79], [6.349, 1.081, 10.986], [0.31, 5.684, 4.678], [3.246, 8.458, 8.937], [5.134, 3.699, 6.997], [7.207, 6.631, 6.429], [6.41, 9.714, 2.27], [4.673, 6.431, 7.786], [6.717, 2.594, 2.072], [6.584, 8.935, 8.048], [1.838, 3.269, 4.662], [7.205, 3.3, 8.97], [8.337, 0.45, 2.417], [4.675, 0.404, 8.467], [8.786, 10.412, 10.226]], "Sn": [[4.932, 2.086, 1.119], [6.632, 0.409, 3.445], [1.484, 4.737, 6.059], [2.925, 7.369, 7.245]], "Zn": [[0.048, 3.842, 3.551], [7.844, 10.357, 0.911], [8.708, 2.717, 4.802]]}}, "run_times": ["r²SCAN response to a field in our DFT code, 4 runs (100 to 103 atoms): 29 to 37 s each on one H100."]}